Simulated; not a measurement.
{"formula": "NH4SbF6", "space_group": "C2/c", "property": "spin–orbit splittings at the band edges", "method": {"name": "r²SCAN with spin–orbit coupling", "program": "dft", "known_error": "In our tests on 11 semiconductors with no atom heavier than tellurium, r²SCAN's split-off energies were typically 5% under the measured ones (in Carrier and Wei, arXiv:cond-mat/0403409), while its gaps are usually too narrow, and its spin splittings have had only one test against measurement (Sakano et al., arXiv:1205.3005)."}, "notes": ["The bands, and so the gap, were made self-consistent with spin–orbit coupling, with no atom moved.", "The crystal has an inversion, which with time reversal keeps every level twofold, so no band's spins are split.", "Coordinates of k are in the reciprocal axes of the conventional cell.", "The remaining notes are on the crystal's structure and ground state.", "In a crystal of molecules, the gap in r²SCAN+rVV10 was typically 35 to 45% narrower than by G₀W₀ in our tests."], "values": {"r²SCAN_gap_without_the_coupling_eV": 6.17, "r²SCAN_gap_with_the_coupling_eV": 6.17, "valence_top_at": "near k = (0.67, 0, −0.08)", "conduction_bottom_at": "Γ", "valence_spin_splitting_meV": 0, "valence_spin_splitting_coefficient_α_eV_Å": 0, "conduction_spin_splitting_meV": 0, "conduction_spin_splitting_coefficient_α_eV_Å": 0}, "structure": {"cell": {"a": 10.165, "b": 4.896, "c": 9.928, "beta": 99.48}, "sites": [["N", "4e", 0, 0.1132, 0.25], ["H", "8f", 0.0564, -0.0059, 0.1969], ["H", "8f", 0.0604, 0.2372, 0.3166], ["Sb", "4c", 0.25, 0.25, 0], ["F", "8f", 0.0928, 0.4056, 0.8994], ["F", "8f", 0.1474, 0.0577, 0.5358], ["F", "8f", 0.2157, 0.4156, 0.1625]], "relaxed_in": "r²SCAN+rVV10", "starting_structure": "a guess, made by putting other elements into another crystal's structure, and relaxing or resizing it with learned potentials"}, "ground_state": {"method": "r²SCAN+rVV10", "program": "dft", "energy_above_hull_meV_per_atom": 0, "magnetic_order": "none"}, "notes_on_the_results": {"notes": ["Without the coupling, neither edge is a threefold level that lies clear of the other bands, so no split-off energy is given."]}, "run_times": {"this_property": ["r²SCAN single point (24 atoms, 50 k-points): 13 s on 4 vCPUs (Intel Xeon).", "r²SCAN single point (24 atoms, 180 k-points): 12 s on 16 vCPUs (Intel Xeon).", "r²SCAN single point with band energies, 2 runs (24 atoms, 50 k-points): 8 s (bands at 48 k-points) and 11 s (bands at 89 k-points) on 16 vCPUs (Intel Xeon).", "r²SCAN+SOC single point with band energies (24 atoms, 50 k-points, with a search for the band edges over many further k-points): 25 s on 16 vCPUs (Intel Xeon).", "Together these used 16 vCPU-minutes."]}}